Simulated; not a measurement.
{"series": "Capture at the (+2/+1) level of H_i in crystalline InGaZnO₄, with Ga and Zn ordered in rows, alone and with a neighbouring defect", "what_changes": "the neighbour", "about": "These values are gathered from the members' own records, and the series may have further members that aren't given here. A pair of members is compared in the methods that have both. The methods disagree on it if two put it in opposite orders, each by more than any stated margin, and it's otherwise too close to tell if one is within that margin. Signs are counted likewise. A percentage is null where the mean size is within the margin. Agreement between methods doesn't show that they're right.", "quantities": [{"quantity": "the level above the valence band, in eV", "methods_and_checks": ["DFT, in supercells of 120 to 224 sites, with the screened hybrid HSE06, r²SCAN with 1/ε∞ of exact exchange (DD-r²SCAN), the middle-range hybrid HISS and plain r²SCAN. Each has its own band edges and its own curves, along the line between the two charges' minima. A small v is a vacancy. HSE06's levels passed their lab check, missing 55 measured ones, mostly in Si, Ge and GaN, by 0.13 eV on average (10% of the gap), while HISS's and r²SCAN's failed it. HSE06's differences within a host missed by 0.14 eV, nearly their own mean size, its only three in oxides were about 0.4 eV too shallow, and no gate oxide or silicon nitride was checked."], "members": [{"member": "v_In–H_i", "note": "It lies on site 2 of In's 2 kinds (6 O at a mean 2.19 Å in the crystal). Its own record has further notes. Its +2 is a form that was reached from a neighbouring charge, 0.58 eV (19% of the gap) under the search's, and other members may have such a form uncounted. It's outside the gap in r²SCAN. The search for starts, in HSE06 or r²SCAN, met a state well under its own lowest v_In–H_i(+2), at this charge or another, in which the host had rearranged further or another defect had formed. That state wasn't taken as a start.", "HSE06": 0.77, "DD-r²SCAN": 1.29, "HISS": 1.22}, {"member": "v_Zn–H_i", "note": "It's outside the gap in r²SCAN.", "HSE06": 0.3, "DD-r²SCAN": 0.94, "HISS": 0.83, "r²SCAN": -0.26}, {"member": "H_i–O_i", "note": "Its own record has further notes. It's outside the gap in r²SCAN.", "HSE06": 0.51, "DD-r²SCAN": 1.05, "HISS": 0.99}, {"member": "F_i–H_i", "note": "Its own record has further notes. The search for starts, in HSE06 or r²SCAN, met a state well under its own lowest F_i–H_i(+2), at this charge or another, in which the host had rearranged further or another defect had formed. That state wasn't taken as a start. The search for starts, in HSE06 or r²SCAN, met a state well under its own lowest F_i–H_i(+1), at this charge or another, in which the host had rearranged further or another defect had formed. That state wasn't taken as a start.", "HSE06": 0.05, "HISS": 0.55}]}, {"quantity": "the mean of the two charges' relaxation energies, in eV", "methods_and_checks": ["DFT, in supercells of 120 to 224 sites, with the screened hybrid HSE06, r²SCAN with 1/ε∞ of exact exchange (DD-r²SCAN), the middle-range hybrid HISS and plain r²SCAN. Each has its own band edges and its own curves, along the line between the two charges' minima. A small v is a vacancy. These missed their lab check: 20 in HSE06, mostly in GaN, were too large by 0.17 eV on average (53% of their mean), as an offset and not a factor, though changes within a host were good to 28%."], "members": [{"member": "v_In–H_i", "note": "It lies on site 2 of In's 2 kinds (6 O at a mean 2.19 Å in the crystal). Its own record has further notes. Its +2 is a form that was reached from a neighbouring charge, 0.58 eV (19% of the gap) under the search's, and other members may have such a form uncounted. HSE06's, DD-r²SCAN's and HISS's rest on an extended curve.", "HSE06": 1.74, "DD-r²SCAN": 1.92, "HISS": 2.06}, {"member": "v_Zn–H_i", "note": "r²SCAN's rests on an extended curve.", "HSE06": 0.94, "DD-r²SCAN": 1.16, "HISS": 1.28}, {"member": "H_i–O_i", "note": "Its own record has further notes. HSE06's, DD-r²SCAN's and r²SCAN's rest on an extended curve.", "HSE06": 1.4, "DD-r²SCAN": 1.51, "HISS": 1.63}, {"member": "F_i–H_i", "note": "Its own record has further notes. HSE06's, DD-r²SCAN's and HISS's rest on an extended curve.", "HSE06": 1.12, "DD-r²SCAN": 1.25, "HISS": 1.34}]}, {"quantity": "the classical barrier to capturing an electron, in eV, where the level is in the gap and the curves give one under 2.5", "methods_and_checks": ["DFT, in supercells of 120 to 224 sites, with the screened hybrid HSE06, r²SCAN with 1/ε∞ of exact exchange (DD-r²SCAN), the middle-range hybrid HISS and plain r²SCAN. Each has its own band edges and its own curves, along the line between the two charges' minima. A small v is a vacancy. These missed their lab check: half of 16 in HSE06 were 0.12 to 2.3 eV where the measured activation energy is under 0.09, so a high one doesn't show that the real capture is slow."], "members": [{"member": "v_In–H_i", "note": "It lies on site 2 of In's 2 kinds (6 O at a mean 2.19 Å in the crystal). Its own record has further notes. Its +2 is a form that was reached from a neighbouring charge, 0.58 eV (19% of the gap) under the search's, and other members may have such a form uncounted.", "HSE06": 0.02}, {"member": "v_Zn–H_i"}, {"member": "H_i–O_i", "note": "Its own record has further notes."}, {"member": "F_i–H_i", "note": "Its own record has further notes. HSE06's, DD-r²SCAN's and HISS's rest on an extended curve."}]}, {"quantity": "the classical barrier to capturing a hole, in eV, where the level is in the gap and the curves give one under 2.5", "methods_and_checks": ["DFT, in supercells of 120 to 224 sites, with the screened hybrid HSE06, r²SCAN with 1/ε∞ of exact exchange (DD-r²SCAN), the middle-range hybrid HISS and plain r²SCAN. Each has its own band edges and its own curves, along the line between the two charges' minima. A small v is a vacancy. These missed their lab check: half of 16 in HSE06 were 0.12 to 2.3 eV where the measured activation energy is under 0.09, so a high one doesn't show that the real capture is slow."], "members": [{"member": "v_In–H_i", "note": "It lies on site 2 of In's 2 kinds (6 O at a mean 2.19 Å in the crystal). Its own record has further notes. Its +2 is a form that was reached from a neighbouring charge, 0.58 eV (19% of the gap) under the search's, and other members may have such a form uncounted. DD-r²SCAN's rests on an extended curve.", "DD-r²SCAN": 0.05}, {"member": "v_Zn–H_i", "note": "DD-r²SCAN's and HISS's rest on an extended curve.", "DD-r²SCAN": 0.0, "HISS": 0.04}, {"member": "H_i–O_i", "note": "Its own record has further notes. DD-r²SCAN's rests on an extended curve.", "DD-r²SCAN": 0.05}, {"member": "F_i–H_i", "note": "Its own record has further notes. HSE06's and DD-r²SCAN's rest on an extended curve.", "DD-r²SCAN": 0.06}]}]}